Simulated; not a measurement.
{"step": "Ni(CH2CHCH2)2* → Ni(CH2CHCH2)(CH2CHCH)* + H*", "covered_by": "H*, 9 in the cell, or 7.8 a nm²", "face": "NiSi₂(111)", "about": "Part of a network of reactions for the thermal atomic layer deposition of NiSi2 on itself. The slab was cut from the crystal at rev-vdW-DF2's lattice (a = 5.437 Å), and is 10.9 Å thick, with its lowest 50% of atoms held and Si outermost. In rev-vdW-DF2 it had the lowest surface energy of 18 endings of 9 low-index faces that aren't polar, each in its smallest cell, at chemical potentials midway between those of the film's equilibria with its two neighbouring solids. In rev-vdW-DF2's tests of this slab with Cl, CO and an adatom, a finer k-mesh than the energies' moved an energy of adsorption by up to 0.02 eV (2.5%), a wider cell (where the site was the same) by 0.009 eV (1.1%), and more held layers by 0.01 eV (1.2%), where the percentages are of those energies' mean size.", "method": "Plane-wave PAW DFT in our DFT code. rev-vdW-DF2 made the structures and vibrations, from starts that learned potentials proposed, and r²SCAN+rVV10, optB88-vdW and RPBE are single points on those structures. optB88-vdW is close kin to rev-vdW-DF2, so their agreement shows little. RPBE has no dispersion, so it binds large fragments too weakly, to the slab and to each other. A star marks what is adsorbed. Energies are electronic, with no zero-point energy unless they say so. PET-MAD ran with D3 dispersion. The slab is Ni36Si72, with its lowest 54 atoms held, in a cell of 1.15 nm² by 27.5 Å, with a dipole correction. Its k-mesh is 2×2 shifted for structures and 3×3 shifted for energies, which are extrapolated from a Gaussian smearing of 0.2 eV. Each energy had a search for lower electronic states. rev-vdW-DF2's also tested for a magnet, and the other methods have spin only where it found one. In a bond or a structure the slab's atoms are marked (s) and the layer's (l), and z is from the slab's highest atom under the layer alone. Atoms count as bonded within 1.22 times the sum of their covalent radii plus 0.1 Å, and hollows of different stacking aren't told apart. Wavenumbers are with the slab held still, so by the reduced mass the stretch of a bond to one of its atoms is too low, by up to about half where that atom is much the lighter. The layer is held still too, so the stretch of a heavy atom's bond to one of its light atoms can be several times too low. The layer's copies are spectators, and whatever the equation names is added to them. Every structure has that same count, which stay whole on the slab but are arranged anew, and its energy is taken against the layer alone, as its own search arranged it, which needn't be the lowest way. What is added can squeeze the spectators into the rest of a small cell, which can cost more than on a wide face at this coverage. Only a metal atom that is added, bare or in a complex, may bond to spectators, and not if one of its ligands is their like. Any other bond to one counts as another species, and so as another step. Whether such a layer would form, or last at a process's temperature, isn't tested here. Each reactant and product is at its lowest found, in a cell of its own with the whole layer. But Ni(CH2CHCH2)2* was sought by landing the free molecule, so a lower form may lie behind a barrier. A path may pass through such a form, and the values still count from the given one.", "the_layer_alone_in_rev-vdW-DF2": {"copies_by_their_bonds": {"H to 1 Si": 9}}, "search": "The learned potential PET-MAD began 18 scans and 40 guesses with the bonds half made, tried tops in 112 further arrangements of the spectators, and refined the lowest. DFT tried 3 of its lowest paths, and a lower one may exist. Moves between sites, of the spectators too, are taken to be faster than the step.", "known_errors": ["Against 15 barriers of small molecules on Ru, Rh, Ir and NiAl, derived from measurements (three are those of functionals that match molecular beams, one of them RPBE), the mean absolute error was 0.41 eV (46% of the mean size) in rev-vdW-DF2, 0.50 (55%) in r²SCAN+rVV10, 0.35 (39%) in optB88-vdW and 0.16 (18%) in RPBE. On average rev-vdW-DF2 put the 7 from the gas 0.56 eV (77%) too low, the 5 splittings on the surface 0.29 eV (31%) too low and the 3 recombinations 0.28 eV (22%) too high. In rev-vdW-DF2, 29 differences between them of over 0.2 eV (0.87 on average) were 58% off, and 86% had the right sign. So rev-vdW-DF2 missed our pass mark (0.2 eV and 25%, with differences under 50% off and 85% right in sign). RPBE met it. Trends between faces are barely tested. No measured case had a halogen, a precursor or a large ligand, or was on Mo or a silicide.", "In all 26 whole reactions that were checked against tabulated enthalpies (of metal halides, carbonyls and RuO₄), all four methods put the way from the gaseous precursor to the film too far uphill, by a mean 1.6 to 1.9 eV a molecule (47% to 57% of the mean size). Their spread doesn't show this error, and how it's shared among the steps is unknown.", "That check is of clean faces. Among spectators only two values were checked, water's binding among O on Ru and CO's barrier to burning among O on Rh (with 0.44 of a layer, against the measured 0.5), and the mean absolute error was 0.18 eV (20% of the mean size) in rev-vdW-DF2, 0.33 (37%) in r²SCAN+rVV10, 0.18 (21%) in optB88-vdW and 0.27 (30%) in RPBE. These are too few for a pass.", "A lower arrangement may exist. A fragment that is no step's reactant has seldom had such a start.", "Of 161 random states and tops on covered faces, a search twice as long from another seed found one lower by over 0.1 eV for 29 (18%), by 1.12 eV at most, and only a higher one for 25. It found one for 1 of the 2 that had none.", "In 14 random cases with no spin in the narrower cells, VASP's r²SCAN+rVV10 gave the saddles' heights over their two ends within 0.008 eV of this program's on average (1.0% of their mean size), and 0.04 eV at worst."], "outcome": "The top is a saddle that was converged on DFT's forces, with a negative curvature along its mode. DFT relaxations from its two sides gave the structures before and after it. Those could stop at 0.05 eV/Å, so either may be a shelf and no true minimum.", "top_above_the_reactants_eV": {"covered": {"rev-vdW-DF2": 1.74, "r²SCAN+rVV10": 1.74, "optB88-vdW": 1.91, "RPBE": 1.85, "range": "0.17 eV, 9% of their mean size (0.17 eV without RPBE)"}, "clean": {"rev-vdW-DF2": 1.34, "r²SCAN+rVV10": 1.38, "optB88-vdW": 1.38, "RPBE": 1.41}}, "top_above_the_free_molecule_eV": {"covered": {"rev-vdW-DF2": 0.15, "r²SCAN+rVV10": 0.19, "optB88-vdW": 0.38, "RPBE": 1.89, "range": "1.74 eV, 267% of their mean size (0.23 eV without RPBE)", "signs": "agree"}, "clean": {"rev-vdW-DF2": -1.55, "r²SCAN+rVV10": -1.79, "optB88-vdW": -1.61, "RPBE": -0.11}}, "rise_of_the_top_from_the_clean_face_eV": {"rev-vdW-DF2": 1.7, "r²SCAN+rVV10": 1.98, "optB88-vdW": 1.98, "RPBE": 1.99, "range": "0.29 eV, 15% of their mean size (0.28 eV without RPBE)", "signs": "agree"}, "entrance": "PET-MAD pressed the molecule through the layer onto the slab and lifted it off in several ways, and DFT relaxed only the highest point of the lowest one or two, with the height of its centre held and springs that keep its bonds from stretching far, which can raise it. A point whose layer then moved by over 0.8 Å is passed over, so the easiest way in may be lower. It lay 3.6 Å from the slab, and at -0.31 eV against the free molecule in rev-vdW-DF2. So no clear barrier over the gas was seen, but the potential may hide one further in.", "rates": {"about": "By transition-state theory, at kT/h over the highest in free energy of the top and the two sides, with no tunnelling, diffusion or count of equivalent paths. Where two fragments meet, a constant is per site, and is to be multiplied by both coverages. The adsorbate's atoms vibrate harmonically on a rigid slab, with imaginary modes and those under 50 cm⁻¹ raised to that, which understates the entropy of what is loosely bound. They leave out the layer's own vibrations and the entropy of its arrangements. The products apart have no energy here, so no rise to them is counted.", "°C": [200, 300, 400], "forward": {"rev-vdW-DF2_zero_point_change_to_the_top_eV": -0.2, "rev-vdW-DF2_prefactor_over_the_top_at_300_°C_per_s": "4.1e+12", "log10_rate_constant_per_s": {"rev-vdW-DF2": [-3.8, -0.9, 1.2], "r²SCAN+rVV10": [-3.8, -0.9, 1.1], "optB88-vdW": [-5.6, -2.3, -0.1], "RPBE": [-5.0, -1.9, 0.3], "range": [1.8, 1.4, 1.3], "range_without_RPBE": [1.8, 1.4, 1.3]}}, "from_the_gas": {"about": "Of an ideal gas that is trapped at every collision, and then either leaves or takes this step, on 15 sites a nm². It assumes a free way to where the path begins, which may be a ready hole in the layer, so the real chance may be orders of magnitude lower.", "collisions_per_site_and_s_at_10_Pa": [6800.0, 6200.0, 5700.0], "log10_chance_per_collision_if_the_way_in_is_free": {"rev-vdW-DF2": [-6.1, -6.0, -5.9], "r²SCAN+rVV10": [-6.6, -6.4, -6.2], "optB88-vdW": [-8.6, -8.0, -7.6], "RPBE": [-24.7, -21.3, -18.9], "range": [18.6, 15.3, 13.0], "range_without_RPBE": [2.5, 2.0, 1.7]}}}, "in_rev-vdW-DF2": {"apart": {"Ni(CH2CHCH2)2*": "Ni to 1 Ni and 2 Si; C to 1 Si (×2)", "H*": "H to 1 Ni and 1 Si"}, "along_the_path": {"before": {"eV_against_the_top_on_the_structures_mesh": -1.38, "parting_C2–H4_Å": 1.09, "bonded": "Ni to 1 Ni and 2 Si; C to 1 Si (×2)"}, "top": {"eV_against_the_top_on_the_structures_mesh": 0.0, "parting_C2–H4_Å": 1.68, "bonded": "Ni to 1 Ni and 2 Si; C to 1 Si (×3); H to 1 Ni"}, "after": {"eV_against_the_top_on_the_structures_mesh": -0.55, "parting_C2–H4_Å": 2.74, "bonded": "Ni to 1 Ni and 2 Si; C to 1 Si (×3); H to 1 Ni and 1 Si"}}, "at_the_top": {"bonds_to_the_slab_Å": {"Ni1–Si(s)": [2.24, 2.34], "Ni1–Ni(s)": [2.57], "C2–Si(s)": [1.93], "H4–Ni(s)": [1.67], "C7–Si(s)": [1.91], "C10–Si(s)": [1.93]}, "own_bonds_Å": {"Ni1–C2": 2.04, "Ni1–C5": 2.09, "C2–C5": 1.42, "C5–C7": 1.51, "Ni1–C13": 2.18, "C10–C13": 1.49, "Ni1–C15": 2.08, "C13–C15": 1.39}, "bader_charge_e": -1.93, "bader_charges_e": {"Ni1": 0.14, "C2": -0.73, "C5": -0.08, "C7": -0.61, "C10": -0.59, "C13": -0.09, "C15": -0.11}, "work_function_eV": {"the_layer_alone": 4.84, "with_it": 4.04}, "wavenumbers_cm-1": "815i 66 95 146 159 164 180 217 252 291 309 322 352 376 459 519 559 588 688 695 721 744 813 869 886 890 897 922 968 1006 1097 1100 1109 1172 1179 1230 1254 1343 1358 1382 1394 1502 2844 2901 2941 2947 2969 2976 3014 3022 3106", "to_the_nearest_spectators_Å": ["H11–H(l) 2.27", "C7–H(l) 2.46", "C2–H(l) 2.51"], "structure_Å": "Ni1 0.00 0.00 1.64; C2 0.03 2.00 2.02; H3 -0.71 2.33 2.76; H4 0.62 3.05 0.85; C5 1.24 1.45 2.51; H6 1.27 1.37 3.60; C7 2.64 1.63 1.96; H8 3.06 2.55 2.42; H9 3.29 0.80 2.30; C10 -2.33 -1.97 2.00; H11 -1.68 -2.86 2.05; H12 -3.31 -2.25 2.43; C13 -1.70 -0.83 2.73; H14 -2.33 0.06 2.88; C15 -0.51 -0.94 3.42; H16 -0.01 -1.90 3.49; H17 -0.25 -0.21 4.20; Ni(s) -0.82 -0.40 -0.76; Si(s) 1.14 -1.34 0.25; Si(s) -0.66 1.75 0.23; Ni(s) 1.11 3.00 -0.75; Si(s) 2.95 1.78 0.08; Si(s) -2.63 -1.59 0.13; H(l) -0.76 -4.85 1.47; H(l) 4.50 2.66 0.73; H(l) -2.06 2.59 0.75"}}, "run_times": ["a search for a fragment's layers with the learned potential PET-MAD (135 atoms): 2,853 s on 16 vCPUs (AMD EPYC).", "anneals by molecular dynamics, and relaxations with a learned potential, and not DFT (117 atoms): 87 s on one shared H100.", "relaxations with a learned potential, and not DFT (117 atoms): 1 s on one shared H100.", "rev-vdW-DF2 relaxation of a slab in our DFT code, 5 runs (117 atoms): 74 to 86 s each on 16 vCPUs (AMD EPYC, Intel Xeon).", "rev-vdW-DF2 single point on a slab in our DFT code, with a search for lower electronic states, 4 runs (117 to 134 atoms): 33 to 423 s each on 16 vCPUs (AMD EPYC, Intel Xeon).", "a search for a fragment's poses with the learned potential PET-MAD (125 atoms): 778 s on 16 vCPUs (AMD EPYC).", "a search for a step's saddles with the learned potential PET-MAD, 2 runs (125 to 134 atoms): 777 to 2,398 s each on 16 vCPUs (AMD EPYC, Intel Xeon).", "a search for a fragment's poses among spectators with the learned potential PET-MAD (134 atoms): 1,618 s on 16 vCPUs (Intel Xeon).", "rev-vdW-DF2 search for a saddle and its ends in our DFT code, with the learned potential PET-MAD choosing the steps (134 atoms): 1,484 s on 16 vCPUs (Intel Xeon).", "r²SCAN+rVV10 single point on a slab in our DFT code, with a search for lower electronic states, 2 runs (117 to 134 atoms): 357 to 393 s each on 16 vCPUs (Intel Xeon).", "optB88-vdW single point on a slab in our DFT code, with a search for lower electronic states, 2 runs (117 to 134 atoms): 95 to 199 s each on 16 vCPUs (Intel Xeon).", "RPBE single point on a slab in our DFT code, with a search for lower electronic states, 2 runs (117 to 134 atoms): 34 to 72 s each on 16 vCPUs (AMD EPYC, Intel Xeon).", "rev-vdW-DF2 force constants of an adsorbate by finite differences in our DFT code, 3 runs (134 atoms): 722 to 1,034 s each on 16 vCPUs (Intel Xeon)."]}